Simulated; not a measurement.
{"formula": "Li2SiF6", "space_group": "P321", "property": "Seebeck coefficient against doping and temperature", "of": {"carriers": "electrons"}, "method": {"name": "Boltzmann equation at a constant relaxation time, on HSE06's bands with spin–orbit coupling, as our own script fitted them to its levels and r²SCAN's", "program": "The DFT code and BoltzTraP2 26.3.1", "known_error": "In our only tests with gaps over 1 eV in r²SCAN, on three oxides and TiCoSb, whose gaps reach 2.2 eV, it fell short of all 14 measured coefficients, typically by a third."}, "notes": ["BoltzTraP2 interpolated the bands from 39 k-points that symmetry leaves distinct, and misses further points near the edges by about 2 meV.", "Each mass is that of one parabolic band with as many electrons and the same conductivity or Seebeck coefficient.", "The values without an axis are for grains of all orientations side by side.", "While one sign of carrier conducts, the coefficient depends on how the relaxation time changes with energy, and not on its length. The second set of values has scattering in proportion to the density of states, which in doped crystals missed measurements by more, nearly always falling short, and sometimes had the wrong sign.", "The highest power factor is sought among the dopings of 10¹⁷ to 10²¹ per cm³ that give the coefficient the carriers' own sign, and leave the Fermi level within 0.5 eV of the gap.", "Doping only moves the Fermi level in the static crystal's bands, which is crude at 10²¹ per cm³. Phonon drag and polarons are left out, and whether the crystal can be so doped or so heated isn't calculated.", "The remaining notes are on the crystal's structure and ground state.", "The gap of a halide in r²SCAN is typically 25 to 35% too narrow, by our tests."], "caution": "Some of these results are doubtful; see the notes after them.", "structure": {"cell": {"a": 8.164, "c": 4.505}, "sites": [["Li", "3e", 0.3681, 0, 0], ["Li", "3f", 0.7028, 0, 0.5], ["Si", "1a", 0, 0, 0], ["Si", "2d", "1/3", "2/3", 0.5114], ["F", "6g", 0.0943, 0.197, 0.7869], ["F", "6g", 0.1372, 0.5823, 0.7261], ["F", "6g", 0.2261, 0.4697, 0.2972]], "relaxed_in": "r²SCAN", "starting_structure": "a calculated one from the Materials Project"}, "values": {"net_doping_per_cm3": [1e+18, 1e+19, 1e+20, 1e+21], "seebeck_coefficient_microvolt_per_K": {"300 K": [-439, -246, -87, null], "600 K": [-530, -334, -153, null], "900 K": [-585, -388, -200, null]}, "seebeck_coefficient_with_scattering_by_density_of_states_microvolt_per_K": {"300 K": [-388, -201, -59, null], "600 K": [-482, -287, -115, null], "900 K": [-537, -340, -158, null]}, "seebeck_coefficient_by_axis_microvolt_per_K": {"a": {"300 K": [-438, -245, -86, null], "600 K": [-530, -333, -153, null], "900 K": [-585, -388, -200, null]}, "c": {"300 K": [-441, -248, -89, null], "600 K": [-532, -335, -153, null], "900 K": [-585, -387, -198, null]}}, "conductivity_over_relaxation_time_1e18_per_ohm_m_s": {"300 K": [0.042, 0.42, 4.1, null], "600 K": [0.042, 0.41, 4.1, null], "900 K": [0.041, 0.41, 4.1, null]}, "conductivity_over_relaxation_time_by_axis_1e18_per_ohm_m_s": {"a": {"300 K": [0.043, 0.43, 4.2, null], "600 K": [0.042, 0.42, 4.1, null], "900 K": [0.041, 0.41, 4.1, null]}, "c": {"300 K": [0.041, 0.41, 4.1, null], "600 K": [0.041, 0.41, 4.1, null], "900 K": [0.041, 0.4, 4.0, null]}}, "fermi_level_above_the_conduction_band_bottom_eV": {"300 K": [-0.07, 0.0, 0.11, null], "600 K": [-0.19, -0.06, 0.09, null], "900 K": [-0.33, -0.15, 0.06, null]}, "conductivity_mass_in_electron_masses": {"300 K": [0.67, 0.67, 0.68, null], "600 K": [0.68, 0.68, 0.69, null], "900 K": [0.69, 0.69, 0.69, null]}, "seebeck_mass_in_electron_masses": {"300 K": [0.66, 0.66, 0.66, null], "600 K": [0.67, 0.67, 0.68, null], "900 K": [0.68, 0.68, 0.69, null]}, "highest_power_factor_over_relaxation_time_1e10_W_per_m_K2_s": {"300 K": 3.4, "600 K": 9.8, "900 K": 19}, "doping_at_that_power_factor_per_cm3": {"300 K": 5e+19, "600 K": 2e+20, "900 K": 3e+20}, "seebeck_coefficient_at_that_power_factor_microvolt_per_K": {"300 K": -130, "600 K": -121, "900 K": -123}, "gap_of_these_bands_eV": 11.02}, "ground_state": {"method": "r²SCAN", "program": "dft", "energy_above_hull_meV_per_atom": 0, "magnetic_order": "none"}, "notes_on_the_results": {"notes": ["The bands are r²SCAN's, corrected by a fit to HSE06's own levels at 36 k-points. Near the edges the fit misses a point that is left out of it by about 2 meV, on average.", "The bands have a gap of 11.02 eV, against a gap of 9.58 eV in r²SCAN with spin–orbit coupling.", "Within 0.3 eV of their bottom, the conduction bands have minima at Γ (one valley).", "A null Seebeck coefficient at one doping is where the Fermi level would lie over 0.5 eV beyond the gap, which wasn't calculated."]}, "run_times": {"this_property": ["r²SCAN+SOC single point with band energies, 3 runs (27 atoms, 36 k-points): from 25 s (bands at 6 k-points) to 52 s (bands at 36 k-points) on 16 vCPUs (Intel Xeon), summing to 2.1 min.", "Gaussian-process model of a hybrid's correction to the bands, 3 runs: 1 s each on 4 vCPUs (AMD EPYC), summing to 3 s.", "HSE06+SOC single point with band energies, 2 runs (27 atoms, 16 k-points, light settings): 9.1 min (bands at 12 k-points) and 12 min (bands at 18 k-points) on 16 vCPUs (Intel Xeon).", "BoltzTraP2, band interpolation and Boltzmann transport (27 atoms, 48 bands, 39 irreducible k-points): 8 s on 4 vCPUs (AMD EPYC).", "BoltzTraP2, band interpolation and search for valleys (27 atoms, 48 bands, 39 irreducible k-points): 2 s on 4 vCPUs (AMD EPYC).", "Together these used 6.1 vCPU-hours."]}}